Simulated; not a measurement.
{"formula": "C5H4O2N2", "space_group": "P2_1/m", "property": "spin–orbit splittings at the band edges", "method": {"name": "r²SCAN with spin–orbit coupling", "program": "dft", "known_error": "In our tests on 11 semiconductors with no atom heavier than tellurium, r²SCAN's split-off energies were typically 5% under the measured ones (in Carrier and Wei, arXiv:cond-mat/0403409), while its gaps are usually too narrow, and its spin splittings have had only one test against measurement (Sakano et al., arXiv:1205.3005)."}, "notes": ["The bands, and so the gap, were made self-consistent with spin–orbit coupling, with no atom moved.", "The crystal has an inversion, which with time reversal keeps every level twofold, so no band's spins are split.", "Coordinates of k are in the reciprocal axes of the conventional cell.", "The remaining notes are on the crystal's structure and ground state.", "In a crystal of molecules, the gap in r²SCAN+rVV10 was typically 35 to 45% narrower than by G₀W₀ in our tests."], "structure": {"cell": {"a": 5.914, "b": 5.963, "c": 7.416, "beta": 111.28}, "sites": [["C", "2e", 0.0889, 0.25, 0.3326], ["C", "2e", 0.6377, 0.25, 0.0702], ["C", "2e", 0.6806, 0.25, 0.2666], ["C", "2e", 0.8055, 0.25, 0.8066], ["C", "2e", 0.8407, 0.25, 0.0178], ["H", "2e", 0.2702, 0.25, 0.4423], ["H", "2e", 0.4552, 0.25, 0.9636], ["H", "2e", 0.5346, 0.25, 0.3217], ["H", "2e", 0.9625, 0.25, 0.621], ["O", "2e", 0.0071, 0.25, 0.771], ["O", "2e", 0.6018, 0.25, 0.683], ["N", "2e", 0.067, 0.25, 0.1482], ["N", "2e", 0.906, 0.25, 0.3976]], "relaxed_in": "r²SCAN+rVV10", "starting_structure": "a measured one from the Crystallography Open Database"}, "values": {"r²SCAN_gap_without_the_coupling_eV": 3.1, "r²SCAN_gap_with_the_coupling_eV": 3.1, "valence_top_at": "near k = (0.19, 0.06, −0.58)", "conduction_bottom_at": "zone-boundary point k = (0, 0, 0.5)", "valence_spin_splitting_meV": 0, "valence_spin_splitting_coefficient_α_eV_Å": 0, "conduction_spin_splitting_meV": 0, "conduction_spin_splitting_coefficient_α_eV_Å": 0}, "ground_state": {"method": "r²SCAN+rVV10", "program": "dft", "energy_above_hull_meV_per_atom": 229, "magnetic_order": "none"}, "notes_on_the_results": {"notes": ["Without the coupling, neither edge is a threefold level that lies clear of the other bands, so no split-off energy is given.", "The remaining notes are on the crystal's structure and ground state.", "Its volume ends 8% smaller and its cell's b ends 6% shorter than in the measured structure from which it began. The calculation leaves out thermal and zero-point expansion."]}, "run_times": {"this_property": ["r²SCAN single point (26 atoms, 36 k-points): 13 s on 4 vCPUs (Intel Xeon).", "r²SCAN single point (26 atoms, 160 k-points): 4 s on 16 vCPUs (AMD EPYC).", "r²SCAN single point with band energies (26 atoms, 36 k-points, bands at 107 k-points): 22 s on 16 vCPUs (Intel Xeon).", "r²SCAN single point with band energies (26 atoms, 36 k-points, bands at 18 k-points): 13 s on 4 vCPUs (Intel Xeon).", "r²SCAN+SOC single point with band energies (26 atoms, 36 k-points, with a search for the band edges over many further k-points): 16 s on 16 vCPUs (Intel Xeon).", "Together these used 13 vCPU-minutes."]}}